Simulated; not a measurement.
{"formula": "GaTaF6", "space_group": "Fm-3m", "property": "Bader charges", "method": {"name": "r²SCAN, with Bader's analysis of the density", "program": "our DFT code", "known_error": "In our tests on over 100 crystals, our DFT code's and VASP's mean charges of an element differed by 0.01 e in the median, and by about 0.3 e at most, in perchlorates, where our DFT code's match a calculation with all the electrons."}, "notes": ["A Bader charge is not an oxidation state: in a salt it's usually smaller, and in an alloy it also counts how the atoms share the space.", "Our own script averages the atoms' charges, and gives any maximum of the density on a bond between two like atoms of a non-metal or metalloid to those atoms.", "The values leave out spin–orbit coupling.", "The remaining notes are on the crystal's structure and ground state.", "The gap of a halide in r²SCAN is typically 25 to 35% too narrow, by our tests.", "With spin–orbit coupling a gap in r²SCAN is usually too narrow, so it needn't be nearer the real one than the gap without."], "values": {"mean_charges_e": {"Ga": 0.98, "Ta": 3.29, "F": -0.71}, "mean_basin_volumes_Å3": {"Ga": 24.3, "Ta": 8.7, "F": 17.2}}, "structure": {"cell": {"a": 9.056}, "sites": [["Ga", "4a", 0, 0, 0], ["Ta", "4b", 0.5, 0.5, 0.5], ["F", "24e", 0.2894, 0, 0]], "relaxed_in": "r²SCAN", "starting_structure": "a calculated one, made by putting other elements into a structure from the Materials Project or the Crystallography Open Database and relaxing it with the learned potential PET-OMat"}, "ground_state": {"method": "r²SCAN", "program": "our DFT code", "energy_above_hull_meV_per_atom": 50, "magnetic_order": "none"}, "notes_on_the_results": {"notes": ["The basins leave out 27% of the cell, where the density is under 0.001 electrons per bohr³."]}, "run_times": {"this_property": ["Our DFT code, r²SCAN single point with Bader charges (8 atoms, 6×6×6 k-mesh): 6 s on 4 vCPUs (AMD EPYC)."]}}